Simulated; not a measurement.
{"formula": "CaFe3(CO3)4", "space_group": "R3", "property": "magnetic ground state among collinear orders", "method": {"name": "r²SCAN+U (U = 2.5 eV on Fe)", "program": "dft", "known_error": "On oxides and halides with a U in our tests, it told rightly whether a magnet has a net moment or is an antiferromagnet in 158 of 184, missed measured ordered moments by 0.3 μB on average, and gave an order to 10 of 11 that really have none. Its competing phases and elements may have used one too. Put on one zero, their energies agreed within 0.13 meV per atom in nine of ten, but about one magnetic run in fifty ended in another state."}, "notes": ["The moments are spins alone, and a site's is that within a sphere whose radius is about 0.4 of its atom's shortest bond.", "A label such as O1 counts that element's sites, in the structure's order.", "In our tests on oxides, the gap in r²SCAN with a U missed measured ones by 0.5 eV on average, and was about as often too wide as too narrow.", "With a U, an order of the d orbitals can distort a crystal far more than it really does."], "caution": "Some of these results are doubtful; see the notes after them.", "values": {"magnetic_order": "antiferromagnetic", "kind_of_order_is_decided_in_this_method": true, "net_moment_μB_per_formula_unit": 0.0, "site_moments_μB": {"Fe": [3.46, -3.46], "O1": [0.03, -0.03], "O3": [0.03, -0.03]}, "list_of_orders": [{"order": "the ground state's order (spins opposed in none of the Fe–Fe pairs at 3.41 Å and 2/3 at 4.33 Å)", "energy_meV_per_magnetic_atom": -2.7}, {"order": "spins opposed in 1/3 of the Fe–Fe pairs at 3.41 Å and all at 4.33 Å", "energy_meV_per_magnetic_atom": -2.0}, {"order": "spins opposed in all of the Fe–Fe pairs at 3.41 Å and all at 4.33 Å", "energy_meV_per_magnetic_atom": -1.8}, {"order": "spins opposed in 2/3 of the Fe–Fe pairs at 3.41 Å and none at 4.33 Å", "energy_meV_per_magnetic_atom": -1.6}, {"order": "parallel spins", "energy_meV_per_magnetic_atom": 0}]}, "structure": {"cell": {"a": 9.598, "c": 7.982}, "sites": [["Ca", "3a", 0, 0, 0], ["Fe", "9b", 0.0066, 0.5422, 0.0175], ["C", "3a", 0, 0, 0.519], ["C", "9b", 0.1264, 0.3337, 0.8533], ["O", "9b", 0.0151, 0.6, 0.5403], ["O", "9b", 0.1288, 0.4531, 0.4991], ["O", "9b", 0.1346, 0.1331, 0.5192], ["O", "9b", 0.1405, 0.4733, 0.8568]], "relaxed_in": "r²SCAN+U (U = 2.5 eV on Fe)", "starting_structure": "a calculated one from the Alexandria database"}, "ground_state": {"method": "r²SCAN+U", "program": "dft", "energy_above_hull_meV_per_atom": 18}, "notes_on_the_results": {"notes": ["By their coarse meshes of k-points, the list's energies can be several meV off.", "The crystal's relaxation began in space group R32 with 20 atoms in the primitive cell, and didn't keep that symmetry.", "Spins are parallel out to 3.41 Å, and opposed in 2/3 of the Fe–Fe pairs at 4.33 Å and in 2/3 at 4.75 Å. The spins form (1 −2 0) layers 1.8 to 3.0 Å apart, two up and two down.", "This is the lowest state found from ten collinear starts. The list's distances and energies, per Fe, are from rougher runs with fewer k-points, on the structure relaxed from parallel spins. With the full k-points, and relaxed only where that promised a gain, this state lies 2.7 meV per Fe below parallel spins. Relaxing this order promised next to no gain, so its structure is the one to which the parallel start relaxed. The list leaves out further states, from −1.3 up.", "The electrons with a U may settle in several states, and this is the lowest that a search found in this cell. The orbitals with a U have less symmetry than the starting structure, and the atoms were free to follow."]}}